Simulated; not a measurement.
{"formula": "BaTi2O5", "space_group": "Pnma", "property": "point defect", "of": {"defect": "Cl on O's site", "site": ["O", "4c", 0.0996, 0.25, 0.9246]}, "method": {"name": "DD-RSH-CAM supercell at one k-point, with the atoms held where r²SCAN left them after a search in PBEsol, and corrected for its size", "program": "Our DFT code for the hybrid's energies, with VASP 6.6.1 for the search and the defect's orbitals, our DFT code for the band gap and the permittivities, and pydefect 0.10.1 for the correction", "known_error": "Seventeen donors' levels were 0.19 eV from measured ones on average, but the six deeper than 0.1 eV were 0.4 off and the worst 1.7. Those checks against measurement, and any on this hybrid's levels in the notes, took its energies from VASP, and weren't repeated with our DFT code's, which are used here."}, "notes": ["Only the nearest neighbours are listed, so longer bonds may be left out.", "The remaining notes are on the crystal's structure and ground state.", "In a wide-gap oxide of Ti, V, Nb, Ta, Mo or W, the gap in r²SCAN is typically 0 to 15% below the measured edge of absorption, by our tests."], "caution": "Some of these results are doubtful; see the notes after them.", "structure": {"cell": {"a": 10.304, "b": 3.919, "c": 10.913}, "sites": [["Ba", "4c", 0.05, 0.25, 0.177], ["Ti", "4c", 0.1468, 0.25, 0.5923], ["Ti", "4c", 0.2662, 0.25, 0.8974], ["O", "4c", 0.0996, 0.25, 0.9246], ["O", "4c", 0.1992, 0.25, 0.417], ["O", "4c", 0.2654, 0.25, 0.7201], ["O", "4c", 0.3258, 0.25, 0.0694], ["O", "4c", 0.4893, 0.25, 0.8508]], "relaxed_in": "r²SCAN", "starting_structure": "a calculated one from the Materials Project"}, "values": {"host_band_gap_eV": 6.02, "stable_charges": [1, 0], "further_charges_may_be_stable": true, "transition_levels": [{"charges": "+1/0", "above_valence_band_eV": 4.61, "below_conduction_band_eV": 1.41}]}, "ground_state": {"method": "r²SCAN", "program": "our DFT code", "energy_above_hull_meV_per_atom": 1, "magnetic_order": "none"}, "notes_on_the_results": {"notes": ["Charges from +1 to −1 were calculated, in a supercell of 96 atoms whose images lie 10.3 Å apart. There, at one mean-value k-point, away from Γ, VASP relaxed nine defect structures with PBEsol, and then, with r²SCAN, the best at each charge that the defect held. A relaxation stops, often at its first step in the second functional, once it is predicted to gain under 4 meV more in the first or 8 meV in the second, and that gain is counted. One that runs out of steps may have up to 50 meV left. The size correction (after Kumagai and Oba) uses a static permittivity of 15 to 25 by axis. Of three sites it is on the one that is lowest at a charge of +1, by 1.41 and 1.63 eV in PBEsol. Its other charges were started only there, and on another site its levels may differ. Of the five sites that O has, only three were calculated.", "VASP then ran DD-RSH-CAM on two of the defect's structures and on the perfect cell, with the atoms held. Those are the states that were stable in r²SCAN or might become so, and the hybrid hasn't tested any other charge. The valence-band top is the perfect cell's highest level, moved by r²SCAN's step from its k-point to the true top, and the gap of 6.0 eV is DD-RSH-CAM's by our DFT code. DD-RSH-CAM's share of exact exchange falls from 100% at short range to 23% at long range, which is the inverse of the crystal's electronic permittivity, and is half way between at 0.3 Å. Where a band edge is made of d levels whose shell isn't full, DD-RSH-CAM's gap can be far too wide: by 1 to 3 eV in the monoxides from MnO to NiO (Liu et al., 2020, J. Phys.: Condens. Matter 32, 015502). In our tests it is 0.7 eV too wide in TiO₂, whose shell is empty, and in LiCoO₂, whose cobalt has no moment, it is 6.5 eV where HSE06 gives 4.2. Our DFT code then ran each of VASP's DD-RSH-CAM supercells again, with its own PAW files, starting from VASP's spins, and sought no other spin. The hybrid's energies and forces, the potentials for its size corrections and the perfect cell's levels are all our DFT code's. VASP's runs give only the shapes and heights of the defect's orbitals, which decide whether a state counts, and the atoms' shares of the spin.", "As the Fermi level rises through the gap, the defect's charge goes from +1 to 0. (+1/0) lies 4.61 eV above the valence-band top and 1.41 eV below the conduction-band bottom. No negative state was found to be stable in the gap (but no starting structure put a second electron into the first one's distortion).", "Counting from the valence-band top, the study from r²SCAN's energies, in HSE06's gap of 4.5 eV, has (+1/0) at 3.94 eV. That puts (+1/0) 0.60 eV below HSE06's conduction-band bottom. That study's energy at a charge of 0 isn't plain r²SCAN's, whose self-interaction tends to spread a carrier. The trapped electron's energy is taken from its orbital, as calculated in the same structure without that carrier. That study's figures are by VASP.", "At a charge of +1, it has 1 Ti at 2.43 Å and 3 Ba at 2.95 Å, where O had 1 Ti at 1.74 Å and 3 Ba at 2.73 to 2.80 Å. At a charge of 0, with one unpaired electron and 92% of the atoms' spin on one Ti, it has 1 Ti at 2.43 Å and 3 Ba at 2.92 to 2.95 Å, where O had 1 Ti at 1.74 Å and 3 Ba at 2.73 to 2.80 Å, and lies 0.3 Å off the site.", "At a charge of +1, DD-RSH-CAM leaves a force of 1.1 eV/Å, net of any in the perfect cell, on an atom, so that state might gain up to some tenths of an eV by relaxing. With self-interaction taken out, the study in r²SCAN traps an electron 0.60 eV from the conduction-band bottom, at a charge of 0. Methods can differ by half an eV or more on such a carrier, even on one structure.", "At a charge of −1 the extra electrons spread widely from each of the search's usual starting structures that settled in PBEsol, whose conduction band lies too low. So three distorted starting structures were relaxed again at a k-point where that band lies 0.24 eV higher. None gave a settled structure with those electrons localised in the gap. A DX centre isn't ruled out."]}, "run_times": {"this_property": ["Our DFT code, r²SCAN DFPT permittivity and Born charges with their ground state (32 atoms, 24 k-points, further k-points of its own for the field's response): 19 s on 16 vCPUs (AMD EPYC).", "Our DFT code, RPA@r²SCAN dielectric matrix at one q-point with its ground state (32 atoms, 2 k-points, 1,838 empty bands, 150 eV screening cutoff): 86 s on 16 vCPUs (AMD EPYC).", "Our DFT code, DD-RSH-CAM single point (32 atoms, 12 k-points): 2.5 min on 16 vCPUs (AMD EPYC).", "Our DFT code, DD-RSH-CAM's screened stand-in single point with band energies (32 atoms, 12 k-points, bands at 1 k-point): 3.0 min on 16 vCPUs (AMD EPYC).", "Our DFT code, r²SCAN single point (32 atoms, 24 k-points): 22 s on 4 vCPUs (AMD EPYC).", "Our DFT code, HSE06 single point with band energies (32 atoms, 12 k-points, bands at 1 k-point): 1.8 min on 16 vCPUs (AMD EPYC).", "Our DFT code, r²SCAN single point with band energies (32 atoms, 48 k-points, bands at 4 k-points): 11 s on 16 vCPUs (AMD EPYC).", "Our DFT code, r²SCAN DFPT Γ-point phonons, permittivity and Born charges with their ground state (32 atoms, 24 k-points, further k-points of its own for the field's response): 1.7 min on 16 vCPUs (AMD EPYC).", "pydefect, finite-size charge corrections, 13 runs: 2 to 4 s each on 4 vCPUs (AMD EPYC), summing to 32 s.", "Our DFT code, DD-RSH-CAM single point of a supercell, 3 runs (96 atoms, 1 k-point): from 7.2 min to 75 min (spin-polarised) on 4 vCPUs (Intel Xeon), summing to 96 min.", "Its runs, timed or not, include those on the perfect crystal, and the semilocal search for the defect's structures."]}}